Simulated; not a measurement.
{"series": "4 layers of MoS₂, stacked as AbA BcB AbA BcB", "what_changes": "the density of added electrons", "about": "These values are gathered from the members' own records, and the series may have further members that aren't given here. A pair of members is compared in the methods that have both. The methods disagree on it if two put it in opposite orders, each by more than any stated margin, and it's otherwise too close to tell if one is within that margin. Signs are counted likewise. A percentage is null where the mean size is within the margin. Agreement between methods doesn't show that they're right.", "quantities": [{"quantity": "the potential's step in the stack, in mV", "methods_and_checks": ["Plane-wave PAW DFT in VASP, for free-standing layers with static nuclei, each in its method's own structure. Each layer's type of structure is assumed, and it may never have been made in that form. A stacking's letters are its planes' sites from the bottom, with capitals for the anions and a space between layers. A step is the electrostatic potential in the vacuum above less that below. With carriers, r²SCAN+rVV10's steps are 38% off those measured in bilayers over one gate, and mostly too high. The atoms are held."], "members": [{"member": "−3×10¹³ electrons/cm²", "r²SCAN+rVV10": -48.9, "rev-vdW-DF2": -61.0, "rev-vdW-DF2 with spin–orbit coupling": -60.9, "LDA": -89.3}, {"member": "−1×10¹³ electrons/cm²", "r²SCAN+rVV10": -58.5, "rev-vdW-DF2": -68.4, "rev-vdW-DF2 with spin–orbit coupling": -68.3, "LDA": -91.9}, {"member": "−0.3×10¹³ electrons/cm²", "r²SCAN+rVV10": -56.7, "rev-vdW-DF2": -65.6, "rev-vdW-DF2 with spin–orbit coupling": -65.6, "LDA": -87.8}, {"member": "0×10¹³ electrons/cm²", "r²SCAN+rVV10": -54.4, "rev-vdW-DF2": -63.0, "rev-vdW-DF2 with spin–orbit coupling": -62.9, "LDA": -84.9}, {"member": "+0.3×10¹³ electrons/cm²", "r²SCAN+rVV10": -41.7, "rev-vdW-DF2": -63.2, "rev-vdW-DF2 with spin–orbit coupling": -63.3, "LDA": -85.3}, {"member": "+1×10¹³ electrons/cm²", "r²SCAN+rVV10": -24.9, "rev-vdW-DF2": -57.9, "rev-vdW-DF2 with spin–orbit coupling": -58.1, "LDA": -82.3}, {"member": "+3×10¹³ electrons/cm²", "r²SCAN+rVV10": -14.5, "rev-vdW-DF2": -32.4, "rev-vdW-DF2 with spin–orbit coupling": -32.4, "LDA": -60.8}], "agreement": {"margin": 0.5, "all methods": {"on_each_member's_sign": {"agree": 7, "disagree": 0}, "on_each_pair's_order": {"agree": 17, "disagree": 3, "too_close_to_tell": 1}}, "rev-vdW-DF2 against r²SCAN+rVV10": {"on_each_member's_sign": {"agree": 7, "disagree": 0}, "on_each_pair's_order": {"agree": 19, "disagree": 1, "too_close_to_tell": 1}, "mean_difference": -16.0, "mean_absolute_difference_as_percent_of_the_mean_size": 37.3, "mean_absolute_difference_in_changes_between_members_as_percent_of_their_mean_size": 51.1}, "rev-vdW-DF2 with spin–orbit coupling against r²SCAN+rVV10": {"on_each_member's_sign": {"agree": 7, "disagree": 0}, "on_each_pair's_order": {"agree": 19, "disagree": 1, "too_close_to_tell": 1}, "mean_difference": -16.0, "mean_absolute_difference_as_percent_of_the_mean_size": 37.3, "mean_absolute_difference_in_changes_between_members_as_percent_of_their_mean_size": 51.7}, "LDA against r²SCAN+rVV10": {"on_each_member's_sign": {"agree": 7, "disagree": 0}, "on_each_pair's_order": {"agree": 18, "disagree": 2, "too_close_to_tell": 1}, "mean_difference": -40.4, "mean_absolute_difference_as_percent_of_the_mean_size": 94.4, "mean_absolute_difference_in_changes_between_members_as_percent_of_their_mean_size": 58.2}}}]}